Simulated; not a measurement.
{"formula": "TiNi12Al3", "space_group": "P4/mmm", "property": "plasma frequency and Fermi velocity", "method": {"name": "r²SCAN", "program": "The DFT code and BoltzTraP2 26.3.1", "known_error": "In our tests on 28 metals, its plasma frequencies missed the measured ones by 13% in the median and were mostly too high, most of all in the magnets Fe and FeSn, at 1.7 and 2.6 times the measured."}, "notes": ["BoltzTraP2 interpolated the bands from 300 irreducible k-points. The sums over the Fermi surface are at 300 K, without spin–orbit coupling. The plasma frequency is Drude's, unscreened. All electrons are taken to have one mean free path λ, which isn't calculated. Correlations that make electrons heavier are left out.", "These are the figures of the magnetic order that is given, and can change much with that order."], "caution": "The crystal's structure or ground state is in some doubt; see the notes after the results.", "structure": {"cell": {"a": 3.544, "c": 14.081}, "sites": [["Ti", "1a", 0, 0, 0], ["Ni", "1c", 0.5, 0.5, 0], ["Ni", "1d", 0.5, 0.5, 0.5], ["Ni", "2h", 0.5, 0.5, 0.2514], ["Ni", "4i", 0, 0.5, 0.1272], ["Ni", "4i", 0, 0.5, 0.3756], ["Al", "1b", 0, 0, 0.5], ["Al", "2g", 0, 0, 0.2523]], "relaxed_in": "r²SCAN", "starting_structure": "a calculated one, made by putting other elements into a structure from the Materials Project or the Crystallography Open Database and relaxing it with the learned potential PET-OMat"}, "values": {"plasma_frequency_eV": 2.88, "rms_fermi_velocity_1e5_m_per_s": 2.46, "resistivity_times_mean_free_path_1e-16_ohm_m2": 18.2, "lowest_plasma_frequency_eV": 2.29, "highest_plasma_frequency_eV": 3.14, "resistivity_times_mean_free_path_along_best_axis_1e-16_ohm_m2": 15.5, "resistivity_times_mean_free_path_along_worst_axis_1e-16_ohm_m2": 27.9, "spin_polarisation_of_current_percent": 8}, "ground_state": {"method": "r²SCAN", "program": "dft", "energy_above_hull_meV_per_atom": 0, "magnetic_order": "ferromagnetic", "kind_of_order_is_decided_in_this_method": false}, "notes_on_the_results": {"notes": ["The plasma frequency is 3.14 eV in the ab plane and 2.29 along c, with a root mean square of 2.88.", "The resistivity times λ is 15.5 × 10⁻¹⁶ Ω m² in the ab plane and 27.9 along c, with a harmonic mean of 18.2.", "The mean plasma frequency is 2.12 eV for the majority spin and 1.96 eV for the minority spin, which add in squares. In these sums the two spins have 0.08 and 0.50 states per eV and atom, with root-mean-square velocities of 4.74 and 1.81 × 10⁵ m/s. With one relaxation time, the current's spin polarisation is 8%, in favour of the majority spin.", "The remaining notes are on the crystal's structure and ground state.", "The magnetic order is undecided, since the lowest states are too close to rank with confidence. DFT often gives a metal weak moments that the real one lacks, so this one's may not be real."]}, "run_times": {"this_property": ["r²SCAN single point with band energies, 7 runs (16 atoms, 1,352 k-points, spin-polarised): from 46 s (bands at 57 k-points) to 65 s (bands at 300 k-points) on 16 vCPUs (AMD EPYC), summing to 6.6 min.", "BoltzTraP2, band interpolation and Boltzmann transport, 3 runs (16 atoms, 30 bands): from 5 s (57 irreducible k-points) to 7 s (300 irreducible k-points) on 4 vCPUs (Intel Xeon), summing to 18 s.", "Together these used 1.8 vCPU-hours."]}}